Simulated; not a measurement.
{"formula": "RaBi2F8", "space_group": "C2/m", "property": "relaxed structure and formation energy", "method": {"name": "r²SCAN", "program": "dft", "known_error": "On oxides and halides in our tests, it missed measured formation enthalpies by 0.07 eV per atom and volumes by 1% on average."}, "notes": ["A learned potential took the relaxation's first steps, and DFT finished it. No distortion of lower symmetry was looked for, except any that an order of spins or orbitals brings, so the crystal may be unstable against one.", "The values with spin–orbit coupling rest on a further run, with no atom moved. All the others leave it out. In our tests on four compounds of Pb, formation energies lay 0.12 eV per atom below measured enthalpies on average without the coupling, and 0.03 below with it.", "The hull is built from a list of measured and predicted phases of these elements, in the same method. Most of those were relaxed by a learned potential and then loosely by DFT, which in a few left the potential's cell as it was.", "Without spin–orbit coupling, which lowers free atoms of Tl, Pb, Bi and Po, the cohesive energy is too high.", "A label such as F1 counts that element's sites, in the structure's order.", "The formation energy is relative to bcc Ra, rhombohedral Bi and F₂ molecules.", "Our list of phases has no other structure of this formula, so none was compared.", "Nearly all the compounds of Ra from which the hull is built are copies of like elements' compounds, so a missing competing phase is likelier than usual.", "Radium has no stable isotope, so this crystal is radioactive.", "Without spin–orbit coupling, the gap in r²SCAN of a compound of Pb, Bi or Po can be far wider than the real one, as it is in PbTe and Bi₂Te₃.", "With spin–orbit coupling a gap in r²SCAN is usually too narrow, so it needn't be nearer the real one than the gap without."], "structure": {"cell": {"a": 7.224, "b": 10.941, "c": 4.418, "beta": 99.84}, "sites": [["Ra", "2a", 0, 0, 0], ["Bi", "4h", 0, 0.3247, 0.5], ["F", "4g", 0, 0.2569, 0], ["F", "4i", 0.3906, 0, 0.2181], ["F", "8j", 0.1862, 0.138, 0.5603]], "relaxed_in": "r²SCAN", "before_relaxation": {"source": "a guess, made by putting other elements into another crystal's structure, with its cell estimated from like compounds, by learned potentials and a fit to DFT's volumes", "space_group": "C2/m", "cell": {"a": 7.244, "b": 11.004, "c": 4.419, "beta": 100.71}, "sites": [["Ra", "2a", 0, 0, 0], ["Bi", "4h", 0, 0.3258, 0.5], ["F", "4g", 0, 0.258, 0], ["F", "4i", 0.3927, 0, 0.2178], ["F", "8j", 0.1884, 0.1372, 0.5608]]}}, "values": {"formation_energy_eV_per_atom": -3.047, "energy_above_hull_meV_per_atom": 0, "cohesive_energy_eV_per_atom": 4.23, "band_gap_eV": 4.83, "gap_is_direct": false, "least_direct_gap_eV": 4.91, "density_g_per_cm3": 7.68, "volume_Å3_per_atom": 15.64, "magnetic_order": "none", "formation_energy_with_spin_orbit_eV_per_atom": -2.933, "band_gap_with_spin_orbit_eV": 4.05, "least_direct_gap_with_spin_orbit_eV": 4.09, "dimensions_of_bonding": 3, "is_polar": false, "nearest_neighbours_Å": {"Bi–F": 2.33, "Ra–F": 2.81}, "neighbours": {"Ra": "12 F at 2.81 to 3.01 Å [RaF₁₂ cuboctahedron]", "Bi": "8 F at 2.33 to 2.44 Å", "F1": "2 Bi at 2.33 Å (143° apart) and 1 Ra at 2.81 Å", "F2": "2 Bi at 2.35 Å (109° apart) and 1 Ra at 2.82 Å", "F3": "2 Bi at 2.36 and 2.44 Å (111° apart) and 2 Ra at 2.96 and 3.01 Å"}, "shortest_distances_of_other_pairs_Å": {"Bi–Bi": 3.84}, "lowest_mixture_of_other_formulas": [{"formula": "Ra4Bi3F17", "space_group": "P1", "share_of_atoms": 0.545, "formation_energy_eV_per_atom": -3.395, "structure_is_by_analogy": true}, {"formula": "BiF3", "space_group": "Pnma", "share_of_atoms": 0.455, "formation_energy_eV_per_atom": -2.612, "structure_is_from": "the Materials Project"}], "energy_above_that_mixture_meV_per_atom": -8}, "notes_on_the_results": {"notes": ["Through its 12 F, Ra shares faces with 2 Ra and 4 Bi, edges with 4 Bi, and corners with 4 Bi. Through its 8 F, Bi shares faces with 2 Ra, edges with 2 Ra and 3 Bi, and corners with 2 Ra and 2 Bi.", "The relaxed crystal is itself among the listed phases, one built by analogy with a form of BaBi₂F₈.", "No moments survive from a start with parallel spins.", "The band gap is indirect, from a point near k = (0.36, 0.04, −0.51) to the zone-boundary point k = (0, 0, 0.5). The least direct gap lies at a point near k = (0.15, 0, −0.51). Here k is in the reciprocal axes of the conventional cell."]}, "run_times": {"relaxation_and_ground_state": ["The learned potential PET-MAD, first guess at the structure, which DFT may not use (11 atoms): 11 s on 4 vCPUs (AMD EPYC).", "r²SCAN single point, 3 runs (11 atoms): from 10 s (36 k-points) to 46 s (60 k-points, spin-polarised) on 4 vCPUs (Intel Xeon), summing to 94 s.", "r²SCAN relaxation (11 atoms, 60 k-points, 7 steps): 80 s on 4 vCPUs (Intel Xeon).", "r²SCAN single point with band energies (11 atoms, 75 k-points, bands at 131 k-points): 8 s on 16 vCPUs (Intel Xeon).", "r²SCAN single point with band energies, 2 runs (11 atoms, 75 k-points): 19 s (bands at 15 k-points) and 25 s (bands at 40 k-points) on 4 vCPUs (Intel Xeon).", "r²SCAN+SOC single point with band energies, 2 runs (11 atoms, 36 k-points): 16 s (bands at 13 k-points) and 3.1 min (with a search for the band edges over many further k-points) on 16 vCPUs.", "Together these used 72 vCPU-minutes."]}}